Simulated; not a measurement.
{"formula": "HoV6Sn6", "space_group": "P6/mmm", "property": "electric field gradients and quadrupole couplings", "method": {"name": "r²SCAN", "program": "our DFT code", "known_error": "In our tests on 74 crystals, 83 quadrupole couplings of various elements lay typically 10% from the measured ones, and within 25% four times in five, though small ones can be far off."}, "notes": ["The gradients are for atoms at rest. Vzz is the tensor's principal value of largest size. A coupling is the size of eQVzz/h, for the isotope's tabulated quadrupole moment Q (Stone, IAEA, INDC(NDS)-0833, 2021). A site's number counts its element's sites in the structure's order.", "Spin–orbit coupling is left out, which can move the gradients at and beside Sn. In our tests it moved some heavy elements' by next to nothing, and Bi's in Bi₂Se₃ by over half.", "In our tests on five metals of lanthanides with 4f in the core, each relaxed in both codes, our DFT code's and VASP's gradients at atoms other than the lanthanide and Pt differed by up to a quarter, and small ones and their asymmetries by more.", "Any hyperfine field from the 4f moments of Ho is left out.", "The remaining notes are on the crystal's structure and ground state.", "Ho is calculated as trivalent, with its 4f electrons held in the core, so their moment and levels are left out. Its PAW file is pslibrary's, regenerated with an added f projector that was set by agreement with VASP.", "r²SCAN puts grey tin, the reference for Sn, about 0.1 eV per atom too far below white tin, the metal (against the real difference in Mehl et al., arXiv:2010.07168). So a metal's formation energy can be about 0.1 eV too high for each Sn atom, as our fit to measured intermetallics also finds, with a wide scatter. That changes its energy above the hull only where elemental Sn is a competing phase.", "The ground state's values with spin–orbit coupling are our DFT code's without it, plus the changes that VASP finds in r²SCAN, since our DFT code can't add it with our PAW files that hold 4f electrons in the core."], "caution": "Some of these results are doubtful; see the notes after them.", "structure": {"cell": {"a": 5.469, "c": 9.212}, "sites": [["Ho", "1a", 0, 0, 0], ["V", "6i", 0.5, 0, 0.2484], ["Sn", "2c", "1/3", "2/3", 0], ["Sn", "2d", "1/3", "2/3", 0.5], ["Sn", "2e", 0, 0, 0.3286]], "relaxed_in": "r²SCAN", "starting_structure": "a calculated one from the Open Quantum Materials Database"}, "values": {"sites": {"Ho": {"Vzz_1e21_V_per_m2": null}, "V": {"Vzz_1e21_V_per_m2": -5.96, "asymmetry": 0.95, "Vzz_axis": "at right angles to c", "isotope": "51V", "quadrupole_coupling_size_MHz": 7.49, "highest_NQR_line_MHz": 1.45}, "Sn1": {"Vzz_1e21_V_per_m2": -18.9, "asymmetry": 0.0}, "Sn2": {"Vzz_1e21_V_per_m2": -25.9, "asymmetry": 0.0}, "Sn3": {"Vzz_1e21_V_per_m2": 12.9, "asymmetry": 0.0}}}, "ground_state": {"method": "r²SCAN", "program": "our DFT code", "energy_above_hull_meV_per_atom": 2, "magnetic_order_without_4f_moments": "none"}, "notes_on_the_results": {"notes": ["In 10²¹ V/m², Vzz comes out as −3.62 (asymmetry 0.00) at Ho. That isn't given as a value, since the 4f electrons are frozen as a round shell, which leaves out their own gradient.", "By Löwdin's projections, V's d orbitals hold 4.01 electrons, and dxy + dx²−y² − (dxz + dyz)/2 − dz² is −0.17, with z along the axis of Vzz. These counts move charge from anions to cations, so they compare only between sites with like neighbours, and to about 0.03 electron. A positive imbalance makes Vzz more positive, but uneven p orbitals, which aren't counted, often outweigh it.", "At Sn1, Sn2 and Sn3, a coarser mesh of k-points may change the gradient by up to a quarter, or by 0.04 × 10²¹ V/m² where it is small.", "Where the asymmetry is near 1, Vzz's sign and axis say little."]}, "run_times": {"this_property": ["Our DFT code, r²SCAN single point with electric field gradients (13 atoms, 1,008 k-points): 12 s on 16 vCPUs (AMD EPYC).", "Our DFT code, r²SCAN single point with electric field gradients (13 atoms, 486 k-points): 19 s on 4 vCPUs (AMD EPYC).", "Our DFT code, r²SCAN single point (13 atoms, 486 k-points): 28 s on 4 vCPUs (AMD EPYC).", "Together these used 6.3 vCPU-minutes."]}}